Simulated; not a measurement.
{"formula": "LaY6Sc", "space_group": "P4/mmm", "property": "a calculation that gave no result", "of": {"calculation": "magnetocrystalline anisotropy", "settings": {"functional": "r2SCAN", "self-consistent": false}}, "method": {"name": "magnetocrystalline anisotropy, for the crystal as relaxed in r²SCAN", "program": "dft"}, "notes": ["The remaining notes are on the crystal's structure and ground state.", "r²SCAN can give a metal moments that are too large, or that the real one lacks, and can choose the wrong order."], "structure": {"cell": {"a": 5.229, "c": 9.687}, "sites": [["La", "1a", 0, 0, 0], ["Y", "1c", 0.5, 0.5, 0], ["Y", "1d", 0.5, 0.5, 0.5], ["Y", "4i", 0, 0.5, 0.2556], ["Sc", "1b", 0, 0, 0.5]], "relaxed_in": "r²SCAN", "starting_structure": "a calculated one from the Alexandria database"}, "ground_state": {"method": "r²SCAN", "program": "dft", "energy_above_hull_meV_per_atom": 66, "magnetic_order": "antiferromagnetic"}, "notes_on_the_results": {"notes": ["The anisotropy is not settled, since the spins' response to spin–orbit coupling could not be solved."]}, "run_times": {"this_calculation": ["r²SCAN single point with force-theorem magnetic anisotropy, stopped by an error, 2 runs (16 atoms, 98 k-points, spin-polarised): 2.1 to 2.5 min each on 16 vCPUs (AMD EPYC)."]}}